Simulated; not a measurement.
{"formula": "C32H32ClN4O4Ru2", "space_group": "I-4", "property": "orbital make-up of the electronic states", "method": {"name": "r²SCAN+rVV10, with Löwdin's projections of the states", "program": "our DFT code", "known_error": "In our tests on 61 crystals, our DFT code and VASP agreed within 0.05 eV on a centre and 1 point on a share nine times in ten, but another choice of orbitals often changes a share by 10 to 60% of itself, and typically moves a centre by 0.1 eV, or by 0.3 for an early metal's d and 0.7 for a metal's p."}, "notes": ["Our DFT code projects the states on free atoms' orbitals, made orthogonal by Löwdin's method, and our own script averages over energy, so counts and shares are approximate.", "A shell's centre is the mean energy of the middle 80% of its filled states, over all its element's atoms, and its marks are the means around their 10% and 90% points. Its count includes its share of the bonds, so a formally empty shell has one too.", "Energies are from the valence-band top, and states are counted down to −12 eV. A shell may have gaps between its marks, so its centre is a mean and needn't be a level. Weight in a distant band can pull a mark far out, and the centre too.", "The shares of the highest filled and the lowest empty state are means over any states that are degenerate with them. Those within 0.3 eV can differ, since a flatter band nearby can outweigh that state.", "The rest of the states lies in shells that aren't named, such as most elements' outer s, or in no orbital, as between the atoms. Most metals' empty p shells aren't projected on, so their neighbours' counts and shares take in part of that weight.", "The remaining notes are on the crystal's structure and ground state.", "Without a U, the gap in r²SCAN+rVV10 of a compound with moments on an open d shell can be several times too narrow.", "r²SCAN+rVV10 can choose the wrong magnetic order, or give one to a crystal that really has none."], "caution": "Some of these results are doubtful; see the notes after them.", "structure": {"cell": {"a": 13.975, "c": 7.362}, "sites": [["N", "8g", 0.0564, 0.1345, 0.3543], ["H", "8g", -0.0084, 0.7656, 0.9775], ["H", "8g", -0.0061, 0.5882, -0.0578], ["H", "8g", 0.0026, 0.3505, 0.5526], ["H", "8g", 0.0769, 0.1718, 0.243], ["H", "8g", 0.1223, 0.7541, 0.5969], ["H", "8g", 0.1402, 0.8531, 1.0309], ["H", "8g", 0.1487, 0.697, 0.3889], ["H", "8g", 0.1474, 0.3103, 0.9032], ["Ru", "4e", 0, 0, 0.3448], ["C", "8g", 0.0585, 0.7264, 0.9827], ["C", "8g", 0.06, 0.6277, -0.0391], ["C", "8g", 0.0779, 0.1749, 0.5092], ["C", "8g", 0.0796, 0.353, 0.5364], ["C", "8g", 0.1301, 0.2678, 0.5141], ["C", "8g", 0.1433, 0.7765, 1.0075], ["C", "8g", 0.1773, 0.7141, 0.5239], ["C", "8g", 0.2299, 0.2684, 0.4928], ["O", "8g", 0.0568, 0.1345, 0.6606], ["Cl", "2a", 0, 0, 0]], "relaxed_in": "r²SCAN+rVV10", "starting_structure": "a measured one from the Crystallography Open Database"}, "values": {"filled_shells": {"N 2p": {"electrons_per_atom": 4.0, "centre_eV": -5.49, "lower_mark_eV": -9.9, "upper_mark_eV": -2.0}, "H 1s": {"electrons_per_atom": 0.7, "centre_eV": -6.31, "lower_mark_eV": -10.3, "upper_mark_eV": -3.8}, "Ru 4d": {"electrons_per_atom": 6.4, "centre_eV": -2.54, "lower_mark_eV": -6.6, "upper_mark_eV": -0.3}, "C 2p": {"electrons_per_atom": 2.8, "centre_eV": -5.47, "lower_mark_eV": -9.9, "upper_mark_eV": -1.8}, "O 2p": {"electrons_per_atom": 4.7, "centre_eV": -4.96, "lower_mark_eV": -8.8, "upper_mark_eV": -2.0}, "Cl 3p": {"electrons_per_atom": 5.6, "centre_eV": -2.81, "lower_mark_eV": -4.9, "upper_mark_eV": -1.2}}, "shares_within_0.3_eV_of_the_valence_band_top_percent": {"Ru 4d": 59, "N 2p": 19, "O 2p": 18, "C 2p": 2, "the rest": 2}, "shares_within_0.3_eV_of_the_conduction_band_bottom_percent": {"Ru 4d": 85, "O 2p": 6, "N 2p": 4, "Cl 3p": 2, "C 2p": 1, "H 1s": 1, "the rest": 2}, "shares_of_the_highest_filled_state_percent": {"Ru 4d": 59, "N 2p": 20, "O 2p": 18, "C 2p": 2, "the rest": 2}, "shares_of_the_lowest_empty_state_percent": {"Ru 4d": 72, "O 2p": 13, "N 2p": 11, "C 2p": 2, "the rest": 2}}, "ground_state": {"method": "r²SCAN+rVV10", "program": "our DFT code", "energy_above_hull_meV_per_atom": 165, "magnetic_order": "antiferromagnetic"}, "notes_on_the_results": {"notes": ["What a shell has below the lowest energy that is counted, as in the 2s bands of N, O and F, is left out, so its count can be short. That limit may run through a band here, so the marks and centres of H 1s may depend on it.", "The remaining notes are on the crystal's structure and ground state.", "The ground state leaves out spin–orbit coupling, which is strong on Ru, and can change or remove the moments, and with them the order and any gap."]}, "run_times": {"this_property": ["Our DFT code, r²SCAN+rVV10 single point with density of states (150 atoms, 3×3×3 k-mesh, 180-point k-mesh for the density of states, spin-polarised): 91 min on 16 vCPUs (AMD EPYC)."]}}